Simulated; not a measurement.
{"formula": "Ca2MnAlO6", "space_group": "P2_1/c", "property": "orbital make-up of the electronic states", "method": {"name": "r²SCAN+U (U = 1.7 eV on Mn), with Löwdin's projections of the states", "program": "our DFT code", "known_error": "In our tests on eleven compounds of Cr to Ni, VASP's U, which acts on other orbitals than our DFT code's, gave the d states 1 to 9 points more of the valence edge, in one made the lowest empty state another band's, and moved the d states' centre up by up to 0.4 eV and the anion's p down by up to 0.6 in the five where those were compared, while another choice of orbitals often changes a share by 10 to 60% of itself."}, "notes": ["Our DFT code projects the states on free atoms' orbitals, made orthogonal by Löwdin's method, and our own script averages over energy, so counts and shares are approximate.", "A shell's centre is the mean energy of the middle 80% of its filled states, over all its element's atoms, and its marks are the means around their 10% and 90% points. Its count includes its share of the bonds, so a formally empty shell has one too.", "What a shell has below the lowest energy that is counted, as in the 2s bands of N, O and F, is left out, so its count can be short.", "Energies are from the Fermi level, and states are counted down to −12 eV. A shell may have gaps between its marks, so its centre is a mean and needn't be a level. Weight in a distant band can pull a mark far out, and the centre too.", "The U lowers the filled states of the shell that it acts on and raises the empty ones, so these figures depend on its size.", "Densities of states are of both spins, and are converged to about 5%, except beside narrow peaks and in dips. Those at the Fermi level are averaged over about 0.1 eV, so beside a steep edge they take in its tail.", "The rest of the states lies in shells that aren't named, such as most elements' outer s, or in no orbital, as between the atoms. Most metals' empty p shells aren't projected on, so their neighbours' counts and shares take in part of that weight.", "The empty d shell of Ca is projected on for the shares, and not for the counts.", "The d shell of Ca is wide enough to take in part of the neighbours' states, so its weight at the Fermi level can be too high.", "The remaining notes are on the crystal's structure and ground state.", "r²SCAN+U can choose the wrong magnetic order, or give one to a crystal that really has none."], "caution": "The crystal's structure or ground state is in some doubt; see the notes after the results.", "structure": {"cell": {"a": 5.263, "b": 5.261, "c": 9.117, "beta": 125.25}, "sites": [["Ca", "4e", 0.2528, 0.017, 0.7501], ["Mn", "2a", 0, 0, 0], ["Al", "2d", 0.5, 0, 0.5], ["O", "4e", 0.2045, 0.0053, 0.25], ["O", "4e", 0.2488, 0.7259, 0.0233], ["O", "4e", 0.2977, 0.226, 0.0234]], "relaxed_in": "r²SCAN+U (U = 1.7 eV on Mn)", "starting_structure": "a calculated one from the Alexandria database"}, "values": {"filled_shells": {"Mn 3d": {"electrons_per_atom": 4.8, "centre_eV": -3.76, "lower_mark_eV": -5.5, "upper_mark_eV": -0.8}, "Al 3p": {"electrons_per_atom": 0.6, "centre_eV": -4.09, "lower_mark_eV": -5.2, "upper_mark_eV": -1.6}, "O 2p": {"electrons_per_atom": 5.1, "centre_eV": -2.34, "lower_mark_eV": -5.0, "upper_mark_eV": -0.4}}, "states_at_the_fermi_level_per_eV_per_atom": 0.3, "mean_states_per_eV_per_atom_in_ranges_from_the_fermi_level": {"−1.5 to 0 eV": 0.87, "−0.3 to 0 eV": 0.45, "0 to 0.3 eV": 0.27, "0 to 1.5 eV": 0.067}, "shares_at_the_fermi_level_percent": {"O 2p": 95, "Ca 3d": 3, "Mn 3d": 1, "the rest": 1}, "states_at_the_fermi_level_per_eV_per_atom_of_its_element": {"Ca 3d": 0.042, "Mn 3d": 0.016, "Al 3p": 0.008, "O 2p": 0.47}}, "ground_state": {"method": "r²SCAN+U", "program": "our DFT code", "energy_above_hull_meV_per_atom": 60, "magnetic_order": "ferromagnetic"}, "notes_on_the_results": {"notes": ["Within 1.5 eV of the Fermi level the density of states, per eV and atom and averaged over about 0.1 eV, is highest (1.54) at −0.45 eV. It stays above half of that from −1.23 to −0.28 eV. Within 1.5 eV of the Fermi level it is lowest (0.000) at +1.45 eV.", "The remaining notes are on the crystal's structure and ground state.", "The electrons with a U may settle in several states, and this is the lowest that a search found in this cell.", "The crystal comes out as a metal with its U, which suits insulators: a U favours moments, and an order of charges or orbitals that would open a gap can be missed."]}, "run_times": {"this_property": ["Our DFT code, r²SCAN+U single point with density of states, 2 runs (20 atoms, 245 k-points, 1,521-point k-mesh for the density of states, spin-polarised): 2.1 to 2.3 min each on 16 vCPUs (AMD EPYC).", "Of these, the runs added for the analysis of the shells (methods run: r²SCAN+U) used 36 vCPU-minutes.", "Of these, the runs added for the analysis of the Fermi level (methods run: r²SCAN+U) used 33 vCPU-minutes.", "A calculation may also rest on runs that weren't added for it."]}}